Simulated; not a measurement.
{"material": "amorphous SiO₂/largely crystalline HfO₂ with an oxide layer of Mg", "family": "dipole layers between amorphous silica and largely crystalline hafnia", "design": {"dopant": "Mg", "codopant": null, "share": 50}, "added_cations_1e14_per_cm2": {"Mg": 7.26}, "method": "Learned potentials made this structure. NEP89 quenched the two films, and PET-MAD relaxed them, and then, with every mass set to 25 u, melted the middle of the stack at 5000 K, held it at 3200 K for 4.5 ps, cooled it to 1400 K in 9 ps and then to 100 K, and relaxed it. r²SCAN at 500 eV (PAW, Γ point, dipole correction) then relaxed it for up to 12 steps, towards 0.12 eV/Å. Atoms tagged 0 stayed where the potentials put them, and those tagged 2 moved as one body. A threshold shift is the vacuum step of a blank, which is the same stack with a layer of HfO₂, less this stack's.", "check_against_measurements": "This method missed its check: for six elements, differences between mean shifts were 0.32 V off, where 0.25 was allowed and predicting no change gives 0.44. That supports a large change's direction, and not its size. The other quantities are unchecked.", "limits": "There is no silicon channel, gate metal or fixed charge, and the layer was put at the interface by hand. The potentials have no explicit long-range electrostatics. PET-MAD's energies favour large dipoles more than r²SCAN's do, so it probably exaggerates differences between layers. The slab's free faces can set its gap.", "note": "This is one small glass. Its step scatters by about 0.8 V from glass to glass, so only the mean of many is a prediction. A state's shares are as the DFT code divides it among the atoms, and another division would give other shares.", "caution": "Some of these results are doubtful; see the notes after them.", "zero_of_the_shifts": "The blank only adds HfO₂ to HfO₂, which should shift nothing, yet its vacuum step lies 0.26 ± 0.05 V from that of the stack with no layer, for an unknown cause. So the zero of these shifts is unsure by about that much, and those from the blank were mostly more negative than the measured ones.", "threshold_shift_of_all_cells_V": {"mean": -0.404, "standard_error": 0.085, "cells": 128, "mean_from_the_stack_with_no_layer": -0.139}, "r2SCAN": {"vacuum_step_hafnia_less_silica_eV": -1.284, "slab_gap_eV": 4.34, "highest_filled_state_shares": {"Si": 0.01, "O": 0.93, "Hf": 0.03, "Mg": 0.03}, "lowest_empty_state_shares": {"Si": 0.02, "O": 0.51, "Hf": 0.4, "Mg": 0.07}, "threshold_shift_V": 0.037, "largest_force_left_eV_per_angstrom": 0.1, "dopants": {"Mg": {"effective_coordination_number": 4.23, "oxygen_bond_angstrom": 2.03, "share_of_its_oxygens_on_Si": 0.54, "share_of_its_oxygens_on_Hf": 0.61}}, "Si_O_Si_bridges": 43, "oxygens_on_one_Si": 10, "O_O_bonds": 0}, "structure_from_the_learned_potentials": {"cell_angstrom": [10.5, 10.5, 28.0], "elements": "Si O O O O O O Si O Si O O Si O Si Si O O O O O O O Si O Si Si Si O Si O O Si O Si O O O Si Si O O O O O O Si Si O O O O O O Si Si O O O O O Si Si O O O O Si O Si O Si Hf O O Hf O O Hf Hf Hf O O Hf O O Hf O O O O O O Hf Hf O O Hf O O O O O O O O Hf O O Hf O O Hf Hf O O Hf O O O O O O Hf O Hf O O O Hf O O O Hf Hf Hf Hf O O O O O Hf Hf Mg O Mg O O O O Mg Mg Mg O Mg O O Mg Mg", "tags": "1110101010101110100110010101011000111110100101100001110011010011010000012111122211122211212122121112111211122212212212112221211112122121212122221111111111111111", "positions_angstrom": [[7.223, 4.721, 14.052], [2.098, 10.184, 11.935], [2.162, 7.654, 14.853], [4.388, 4.452, 6.329], [2.158, 7.548, 12.134], [7.135, 4.186, 6.262], [0.2, 3.445, 14.508], [8.097, 5.47, 6.637], [6.104, 3.583, 14.172], [2.338, 1.19, 6.073], [6.169, 1.508, 10.054], [5.652, 2.505, 7.706], [5.836, 7.661, 9.888], [7.23, 6.824, 9.835], [9.004, 4.777, 11.492], [0.326, 8.301, 8.698], [8.015, 8.418, 11.892], [5.387, 7.601, 8.306], [7.51, 8.94, 7.24], [7.06, 0.038, 12.736], [1.314, 5.48, 13.565], [2.685, 3.723, 8.041], [7.8, 0.941, 7.83], [0.585, 2.48, 11.463], [9.202, 10.196, 5.684], [4.721, 1.83, 10.833], [0.176, 9.542, 6.016], [2.366, 6.767, 13.51], [9.549, 5.746, 5.936], [1.612, 3.844, 13.856], [9.574, 6.261, 11.276], [5.148, 8.707, 6.045], [6.307, 1.23, 8.478], [0.181, 9.492, 7.63], [1.519, 8.852, 11.371], [4.652, 3.104, 11.743], [9.425, 8.217, 9.498], [5.054, 6.807, 11.071], [7.322, 5.298, 9.303], [5.132, 10.328, 6.301], [8.518, 4.649, 13.019], [1.743, 5.409, 6.101], [5.978, 4.854, 8.543], [10.249, 3.837, 11.262], [0.517, 6.892, 7.908], [3.584, 1.86, 9.663], [5.258, 6.941, 12.688], [0.481, 6.482, 6.334], [0.49, 7.967, 5.548], [2.345, 2.781, 5.616], [3.814, 0.568, 5.756], [5.907, 9.174, 10.453], [1.545, 8.57, 9.749], [10.167, 1.419, 12.301], [2.765, 4.144, 6.471], [6.256, 7.944, 6.976], [7.751, 4.38, 10.551], [5.335, 8.55, 12.996], [8.501, 5.274, 8.213], [4.651, 0.47, 11.854], [6.557, 0.323, 5.638], [7.849, 10.387, 6.569], [5.847, 9.807, 11.978], [10.421, 8.75, 11.733], [1.267, 0.123, 5.444], [1.098, 2.236, 9.934], [5.297, 0.058, 7.927], [2.272, 2.344, 8.786], [1.971, 1.234, 7.657], [5.749, 4.013, 7.152], [7.004, 6.656, 6.357], [9.2, 7.814, 11.061], [9.88, 2.389, 22.121], [2.051, 9.382, 16.862], [6.925, 4.171, 18.91], [0.443, 5.744, 18.493], [9.807, 4.156, 18.097], [3.482, 4.138, 22.548], [2.04, 7.636, 21.026], [4.631, 5.886, 22.114], [3.128, 4.132, 17.096], [7.973, 1.056, 15.174], [1.819, 7.598, 18.796], [9.878, 5.888, 22.13], [5.88, 5.887, 20.529], [5.922, 0.636, 22.495], [0.473, 2.34, 18.356], [1.805, 4.118, 18.889], [8.731, 7.639, 22.556], [1.549, 0.702, 14.834], [8.734, 0.645, 22.556], [1.774, 0.638, 18.86], [8.732, 4.137, 22.551], [4.629, 9.384, 22.12], [0.58, 9.518, 18.433], [0.63, 9.382, 20.544], [7.146, 6.082, 17.071], [8.401, 7.676, 17.081], [7.014, 7.737, 18.923], [0.673, 4.14, 22.494], [9.723, 9.478, 16.878], [4.218, 5.875, 16.744], [9.573, 7.14, 15.524], [3.158, 9.385, 20.732], [9.775, 7.401, 18.466], [9.622, 9.909, 14.136], [2.844, 7.435, 16.987], [8.409, 2.39, 20.732], [0.674, 0.638, 22.494], [7.295, 7.638, 21.023], [1.94, 2.443, 16.948], [3.482, 7.636, 22.547], [9.881, 9.388, 22.131], [5.666, 5.955, 18.366], [8.408, 9.39, 20.745], [3.154, 5.887, 20.731], [8.352, 0.681, 17.225], [0.637, 2.387, 20.539], [4.542, 0.42, 17.948], [7.001, 0.608, 18.891], [0.628, 5.891, 20.542], [3.161, 2.385, 20.738], [5.923, 4.143, 22.495], [5.637, 2.466, 18.422], [3.483, 0.634, 22.551], [3.094, 0.826, 16.46], [9.944, 1.827, 16.594], [2.972, 3.827, 14.702], [4.463, 4.194, 18.634], [7.296, 0.64, 21.028], [7.112, 9.362, 16.713], [8.407, 5.89, 20.741], [5.922, 7.633, 22.49], [5.799, 9.414, 18.43], [7.293, 4.14, 21.022], [10.161, 1.349, 14.613], [4.629, 2.387, 22.127], [7.082, 2.387, 17.058], [5.883, 2.393, 20.544], [4.513, 7.892, 18.116], [0.672, 7.639, 22.504], [5.883, 9.383, 20.537], [2.044, 4.136, 21.022], [2.046, 0.636, 21.024], [4.428, 4.043, 13.349], [1.631, 5.757, 16.857], [6.014, 1.954, 15.286], [9.748, 0.671, 18.776], [4.316, 0.701, 14.906], [8.153, 4.656, 15.347], [1.828, 2.917, 12.502], [0.327, 8.773, 15.212], [8.02, 4.181, 17.225], [9.056, 10.182, 12.248], [3.923, 6.176, 13.354], [7.632, 9.801, 14.477], [6.422, 6.063, 13.427], [4.477, 2.613, 16.679], [9.862, 5.342, 14.693], [3.062, 0.507, 13.349]]}, "structure_after_r2SCAN": {"cell_angstrom": [10.5, 10.5, 28.0], "elements": "Si O O O O O O Si O Si O O Si O Si Si O O O O O O O Si O Si Si Si O Si O O Si O Si O O O Si Si O O O O O O Si Si O O O O O O Si Si O O O O O Si Si O O O O Si O Si O Si Hf O O Hf O O Hf Hf Hf O O Hf O O Hf O O O O O O Hf Hf O O Hf O O O O O O O O Hf O O Hf O O Hf Hf O O Hf O O O O O O Hf O Hf O O O Hf O O O Hf Hf Hf Hf O O O O O Hf Hf Mg O Mg O O O O Mg Mg Mg O Mg O O Mg Mg", "tags": "1110101010101110100110010101011000111110100101100001110011010011010000012111122211122211212122121112111211122212212212112221211112122121212122221111111111111111", "positions_angstrom": [[7.215, 4.858, 13.997], [2.003, 10.359, 11.808], [2.101, 7.785, 14.726], [4.388, 4.452, 6.329], [2.275, 7.712, 12.05], [7.135, 4.186, 6.262], [0.153, 3.597, 14.373], [8.097, 5.47, 6.637], [6.075, 3.744, 14.094], [2.338, 1.19, 6.073], [6.168, 1.536, 10.048], [5.652, 2.505, 7.706], [5.847, 7.689, 9.875], [7.236, 6.849, 9.812], [9.002, 4.828, 11.443], [0.326, 8.301, 8.698], [8.026, 8.44, 11.878], [5.387, 7.601, 8.306], [7.51, 8.94, 7.24], [7.042, 0.125, 12.611], [1.316, 5.606, 13.399], [2.685, 3.723, 8.041], [7.8, 0.941, 7.83], [0.549, 2.527, 11.389], [9.202, 10.196, 5.684], [4.716, 1.87, 10.804], [0.176, 9.542, 6.016], [2.372, 6.886, 13.408], [9.549, 5.746, 5.936], [1.565, 3.968, 13.72], [9.595, 6.296, 11.207], [5.148, 8.707, 6.045], [6.307, 1.23, 8.478], [0.181, 9.492, 7.63], [1.519, 8.96, 11.311], [4.629, 3.14, 11.719], [9.426, 8.271, 9.497], [5.064, 6.855, 11.062], [7.316, 5.32, 9.292], [5.132, 10.328, 6.301], [8.496, 4.743, 12.96], [1.743, 5.409, 6.101], [5.978, 4.854, 8.543], [10.248, 3.9, 11.193], [0.517, 6.892, 7.908], [3.575, 1.872, 9.652], [5.259, 7.048, 12.669], [0.481, 6.482, 6.334], [0.49, 7.967, 5.548], [2.345, 2.781, 5.616], [3.814, 0.568, 5.756], [5.907, 9.212, 10.411], [1.552, 8.613, 9.711], [10.083, 1.509, 12.213], [2.765, 4.144, 6.471], [6.256, 7.944, 6.976], [7.733, 4.404, 10.539], [5.313, 8.654, 12.961], [8.501, 5.274, 8.213], [4.596, 0.508, 11.795], [6.557, 0.323, 5.638], [7.849, 10.387, 6.569], [5.811, 9.881, 11.912], [10.445, 8.767, 11.742], [1.267, 0.123, 5.444], [1.062, 2.255, 9.877], [5.297, 0.058, 7.927], [2.272, 2.344, 8.786], [1.971, 1.234, 7.657], [5.749, 4.013, 7.152], [7.004, 6.656, 6.357], [9.219, 7.849, 11.054], [9.703, 2.572, 21.953], [1.854, 9.539, 16.684], [6.766, 4.356, 18.75], [0.29, 5.919, 18.328], [9.66, 4.325, 17.964], [3.305, 4.321, 22.379], [1.862, 7.819, 20.858], [4.453, 6.069, 21.945], [2.992, 4.303, 16.939], [7.863, 1.219, 15.036], [1.654, 7.767, 18.63], [9.701, 6.071, 21.961], [5.703, 6.07, 20.36], [5.745, 0.819, 22.327], [0.33, 2.528, 18.195], [1.656, 4.307, 18.728], [8.553, 7.822, 22.388], [1.446, 0.888, 14.702], [8.556, 0.828, 22.387], [1.624, 0.81, 18.688], [8.554, 4.32, 22.383], [4.452, 9.567, 21.951], [0.424, 9.702, 18.276], [0.452, 9.564, 20.376], [6.97, 6.251, 16.883], [8.244, 7.837, 16.931], [6.861, 7.911, 18.748], [0.496, 4.323, 22.326], [9.544, 9.641, 16.758], [4.066, 6.049, 16.596], [9.475, 7.296, 15.414], [2.98, 9.568, 20.564], [9.599, 7.547, 18.32], [9.537, 10.058, 14.051], [2.692, 7.604, 16.836], [8.232, 2.572, 20.564], [0.496, 0.821, 22.326], [7.118, 7.821, 20.854], [1.807, 2.62, 16.805], [3.304, 7.819, 22.378], [9.703, 9.571, 21.963], [5.507, 6.135, 18.193], [8.231, 9.573, 20.576], [2.977, 6.07, 20.562], [8.215, 0.853, 17.084], [0.459, 2.57, 20.37], [4.392, 0.585, 17.795], [6.852, 0.776, 18.73], [0.451, 6.074, 20.374], [2.983, 2.568, 20.569], [5.746, 4.326, 22.326], [5.485, 2.633, 18.259], [3.305, 0.817, 22.382], [2.951, 1.009, 16.299], [9.82, 1.993, 16.447], [2.911, 3.958, 14.588], [4.315, 4.364, 18.478], [7.119, 0.822, 20.859], [6.956, 9.53, 16.537], [8.23, 6.072, 20.573], [5.744, 7.816, 22.322], [5.647, 9.588, 18.26], [7.116, 4.323, 20.854], [10.048, 1.511, 14.484], [4.451, 2.57, 21.958], [6.946, 2.557, 16.916], [5.705, 2.576, 20.375], [4.36, 8.076, 17.942], [0.495, 7.822, 22.336], [5.706, 9.566, 20.369], [1.867, 4.319, 20.853], [1.868, 0.818, 20.855], [4.395, 4.164, 13.271], [1.468, 5.92, 16.675], [5.91, 2.098, 15.152], [9.599, 0.864, 18.632], [4.208, 0.865, 14.77], [8.156, 4.79, 15.279], [1.797, 2.961, 12.424], [0.225, 8.918, 15.107], [7.877, 4.35, 17.118], [9.025, 10.242, 12.158], [3.925, 6.28, 13.326], [7.544, 9.939, 14.389], [6.444, 6.225, 13.417], [4.338, 2.774, 16.532], [9.858, 5.492, 14.644], [2.958, 0.709, 13.214]]}, "notes_on_the_results": {"known_limit": "The melt's height was fixed by an assumed volume for each oxide, mostly near its crystal's, so the added thickness largely repeats that input, and says little about which volumes suit a glass. Also, the blank's own HfO₂ opens about two Si–O–Si bridges a cell, and leaves about four more oxygens on one Si, so a gain in bridges against the blank needn't mean that a layer makes any. "}, "run_times": ["melt and quench of 2 cells with the learned potential PET-MAD, 64 runs (160 atoms): 1,959 to 4,689 s each on 4 vCPUs (AMD EPYC, Intel Xeon).", "r²SCAN relaxation, 128 runs (160 atoms): 95 to 532 s each on 16 vCPUs (AMD EPYC, Intel Xeon).", "HSE06 single point, 4 runs (160 atoms): 400 to 609 s each on 16 vCPUs (AMD EPYC, Intel Xeon)."]}